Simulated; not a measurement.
{"formula": "Ti3W", "space_group": "Fm-3m", "property": "a calculation that gave no result", "of": {"calculation": "a search for hops in a learned potential", "settings": {"ion": "Ti", "by": "vacancy"}}, "method": {"name": "a search for hops in a learned potential, for the crystal as relaxed in r²SCAN", "program": "UPET 0.3.1, and the DFT code"}, "notes": ["The remaining notes are on the crystal's structure and ground state.", "r²SCAN can give a metal moments that are too large, or that the real one lacks, and can choose the wrong order."], "structure": {"cell": {"a": 6.418}, "sites": [["Ti", "4a", 0, 0, 0], ["Ti", "8c", 0.25, 0.25, 0.25], ["W", "4b", 0.5, 0.5, 0.5]], "relaxed_in": "r²SCAN", "starting_structure": "an ordered model of a disordered alloy, made by putting other elements into a structure from the Materials Project or the Crystallography Open Database and relaxing it with the learned potential PET-OMat"}, "ground_state": {"method": "r²SCAN", "program": "dft", "energy_above_hull_meV_per_atom": 81, "magnetic_order": "ferromagnetic"}, "notes_on_the_results": {"notes": ["No barrier is given for Ti by vacancies, since the search in the learned potential failed to reach the saddle of a hop that may decide the barrier. So DFT had no sound path to calculate. The search ran in the learned potential PET-OMat, in a supercell of 64 atoms that repeats every 11.1 Å, with the crystal's lattice held. The vacancy and its saddles were then relaxed again in a cell of 256 atoms (18.1 Å), whose energies are given. In PET-OMat the perfect supercell is slightly unstable: relaxed from small random shifts, its atoms end up to 0.20 Å from their sites, and its energy falls by 4.8 meV per atom, or 0.31 eV in all. The hops are those of the distorted supercell, with one of each kind standing for the rest. The vacancy is at Ti1. A plain vacancy at Ti2 isn't stable. Energies are counted from the vacancy's lowest form. The lowest hop is one of 4.54 Å along ⟨110⟩, with its saddle at 3.08 eV (4.67 in the smaller cell). Of 2 candidate hops, 1 was followed to a saddle. As the potential relaxes them, without DFT, the hops that it followed to a saddle cross the crystal in all three directions at 3.08 eV, which fails a check and may be far off. That figure doesn't count as a value. Halfway along, and roughly relaxed by the potential in the smaller cell, one hop whose saddle wasn't reached lies at 0.27 eV. The search broke down there, so that is no result. Every barrier, place, length and energy here, but the perfect crystal's, comes from structures that the learned potential relaxed and DFT didn't. Fixed settings of the search for hops, unless a run says otherwise: BFGS relaxes the defect's forms to 0.015 eV/Å or for 150 steps, whichever comes first. A band starts with 5 to 9 images between its ends, and has springs of 1 eV/Å² and the improved tangent. FIRE moves it to 0.3 eV/Å or for 25 steps, and then, with its top image climbing and looser limits for the others, to 0.04 eV/Å or for 80 steps. A band that passes a resting place is split there. A top image that hasn't settled is then moved on its own, by BFGS. A hop is given up if its ends relax to other places, if over 0.12 eV/Å is left on its top image, or if an atom jumps over 2.2 Å between images. In a larger cell BFGS relaxes each form and saddle to 0.01 eV/Å or for 110 steps, with a saddle kept from moving along its band. Any band still running 120 minutes into the search is stopped, and so is any relaxation at 180 minutes. Within one search, any second potential only recalculates the energies, with no atom moved, and its figures aren't given here.", "The remaining notes are on the crystal's structure and ground state.", "Another structure of this formula, one from Alexandria in space group P2_1/m, lies 12 meV per atom below the crystal."]}, "run_times": {"this_calculation": ["The learned potential PET-OMat, relaxations and nudged elastic bands for a vacancy's hops (63 atoms, at least 1 path, minima and saddles relaxed again with 255 atoms): 2.8 min on 16 vCPUs (AMD EPYC)."]}}